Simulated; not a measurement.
{"formula": "V2Pd3", "space_group": "I4/mmm", "property": "surface energy and work function", "of": {"face": "(1 0 1)", "terminations": ["Pd, with Pd at 0.53 Å and V at 1.08 Å beneath it as cut", "Pd, with V at 0.54 Å beneath it as cut"]}, "method": {"name": "r²SCAN on a slab", "program": "dft", "known_error": "In our r²SCAN tests on four faces of Fe and Ni, work functions were 0.25 to 1.0 eV too low, and Fe's mean surface energy matched measurement; other magnets' are untested."}, "notes": ["The slab was started in the crystal's magnetic order, and no other was tried at the face.", "The surface stress is rough: in our test on one face of a metal, it went from 0.8 to 1.9 N/m with the mesh and the thickness.", "The moments are sizes, for each element's outermost atoms, however deep those lie. Each is within a sphere whose radius is about 0.4 of its atom's shortest bond, so a change in that bond at the face changes the value by that alone.", "The cut breaks 29.7 V–Pd (2.67 to 2.74 Å), 18.6 Pd–Pd (2.73 to 2.86 Å) and 7.4 V–V (2.73 Å) bonds per nm², for the two new faces together.", "The slab's two sides differ, so its energy and stress are their means, and any pair of numbers is in the order of the terminations.", "The slab is bare and stoichiometric. A learned potential (PET-OMat) chose its cut and starting positions, from which r²SCAN relaxed it, with its middle held. A reconstruction may have been missed, and no other thickness was tried.", "The remaining notes are on the crystal's structure and ground state.", "r²SCAN can give a metal moments that are too large, or that the real one lacks, and can choose the wrong order.", "r²SCAN's large moments on V made several metals' volumes over 5% too large in our tests."], "caution": "The crystal's structure or ground state is in some doubt; see the notes after the results.", "values": {"mean_surface_energy_J_per_m2": 1.99, "work_function_eV": [4.26, 4.16], "mean_tensile_surface_stress_averaged_over_directions_N_per_m": 1.2, "outer_atoms_move_out_from_slab_middle_A": [{"Pd": -0.07}, {"Pd": -0.04}], "moment_within_spheres_of_topmost_atoms_μB": [{"V": 2.06}, {"V": 2.01}], "their_moment_within_spheres_in_the_crystal_μB": [{"V": 1.72}, {"V": 1.72}]}, "structure": {"cell": {"a": 2.751, "c": 19.212}, "sites": [["V", "4e", 0, 0, 0.3998], ["Pd", "2a", 0, 0, 0], ["Pd", "4e", 0, 0, 0.1956]], "relaxed_in": "r²SCAN", "starting_structure": "a calculated one from the Alexandria database", "slab": {"atoms": 20, "thickness_A": 10.8, "surface_cell": {"a": 2.77, "b": 9.8, "gamma": 81.9}}}, "ground_state": {"method": "r²SCAN", "program": "dft", "energy_above_hull_meV_per_atom": 36, "magnetic_order": "antiferromagnetic"}, "notes_on_the_results": {"notes": ["Another cut of this face gives 1.98 J/m².", "The remaining notes are on the crystal's structure and ground state.", "In its magnetic order, a distortion strains the crystal by up to 0.8%, which is averaged out in the structure that is given."]}, "run_times": {"this_property": ["The learned potential PET-OMat, first guess at the structure, which DFT may not use (10 atoms): 8 s on 4 vCPUs (Intel Xeon).", "The learned potential PET-OMat, screening and relaxations of candidate slabs, 3 runs (at most 96 atoms): from 47 s (1 face) to 2.6 min (14 faces) on 16 vCPUs (AMD EPYC), summing to 4.4 min.", "r²SCAN relaxation in a fixed cell, 5 runs (spin-polarised, cell with vacuum): from 76 s (20 atoms, 91 k-points, 5 steps) to 6.1 min (30 atoms, 52 k-points, 5 steps) on 16 vCPUs (Intel Xeon), summing to 19 min.", "r²SCAN single point, 10 runs (spin-polarised): from 56 s (10 atoms, 1,440 k-points) to 7.7 min (30 atoms, 120 k-points, cell with vacuum) on 16 vCPUs (Intel Xeon), summing to 29 min.", "Together these used 14 vCPU-hours.", "These runs were for 5 cuts of its faces together."]}}